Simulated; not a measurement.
{"formula": "Y5ScZn6", "space_group": "Cmmm", "property": "electric field gradients and quadrupole couplings", "method": {"name": "r²SCAN", "program": "dft", "known_error": "In our tests on 74 crystals, 83 quadrupole couplings of various elements lay typically 10% from the measured ones, and within 25% four times in five, though small ones can be far off."}, "notes": ["The gradients are for atoms at rest. Vzz is the tensor's principal value of largest size. A coupling is the size of eQVzz/h, for the isotope's tabulated quadrupole moment Q (Stone, IAEA, INDC(NDS)-0833, 2021). A site's number counts its element's sites in the structure's order."], "caution": "Some of these results are doubtful; see the notes after them.", "structure": {"cell": {"a": 4.979, "b": 14.988, "c": 7.054}, "sites": [["Y", "2a", 0, 0, 0], ["Y", "4i", 0, 0.3302, 0], ["Y", "4j", 0, 0.3353, 0.5], ["Sc", "2d", 0, 0, 0.5], ["Zn", "4l", 0, 0.5, 0.2593], ["Zn", "8n", 0, 0.1611, 0.2598]], "relaxed_in": "r²SCAN", "starting_structure": "a calculated one from the Alexandria database"}, "values": {"sites": {"Y1": {"Vzz_1e21_V_per_m2": 1.28, "asymmetry": 0.97}, "Y2": {"Vzz_1e21_V_per_m2": -1.21, "asymmetry": 0.29}, "Y3": {"Vzz_1e21_V_per_m2": 1.19, "asymmetry": 0.23}, "Sc": {"Vzz_1e21_V_per_m2": -0.56, "asymmetry": 0.6, "Vzz_axis": "along b", "isotope": "45Sc", "quadrupole_coupling_size_MHz": 3.01, "highest_NQR_line_MHz": 0.62}, "Zn1": {"Vzz_1e21_V_per_m2": 0.36, "asymmetry": 0.6, "isotope": "67Zn", "quadrupole_coupling_size_MHz": 1.07, "highest_NQR_line_MHz": 0.302}, "Zn2": {"Vzz_1e21_V_per_m2": -0.71, "asymmetry": 0.04, "isotope": "67Zn", "quadrupole_coupling_size_MHz": 2.1, "highest_NQR_line_MHz": 0.63}}}, "ground_state": {"method": "r²SCAN", "program": "dft", "energy_above_hull_meV_per_atom": 8, "magnetic_order": "none"}, "notes_on_the_results": {"notes": ["At Y1, Y2, Y3, Zn1 and Zn2, a coarser mesh of k-points may change the gradient by up to a quarter, or by 0.04 × 10²¹ V/m² where it is small.", "Where the asymmetry is near 1, Vzz's sign and axis say little."]}, "run_times": {"this_property": ["r²SCAN single point with electric field gradients (12 atoms, 756 k-points): 19 s on 16 vCPUs (AMD EPYC).", "r²SCAN single point with electric field gradients (12 atoms, 320 k-points): 34 s on 4 vCPUs (AMD EPYC).", "Together these used 7.3 vCPU-minutes."]}}